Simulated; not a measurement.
{"formula": "Sr2BiFeO6", "space_group": "P2_1/c", "property": "electronic permittivity and Born charges", "method": {"name": "HSE06 perturbation theory, with the ions held, on the structure from r²SCAN+U (U = 2.5 eV on Fe), in its magnetic order", "program": "dft", "known_error": "In our tests of HSE06 on 15 magnetic insulators, beside four in which it gave no value or didn't finish, the electronic permittivity was typically 6% from the measured one, and no crystal's mean error was much over 10%, except in two compounds of Eu, whose values were 20 and 51% too high."}, "notes": ["The indices and the reflectance, at normal incidence, hold well below the gap and above the vibrations, and the polarisability is by Clausius and Mossotti's relation. A single permittivity is a mean over directions, and the single index and the reflectance follow from the mean electronic permittivity. The principal indices are listed lowest first, and the birefringence is their spread.", "Tensors have x along a and y in the plane of a and b, and a Born tensor is that of the atom at its site's listed position, with a row for each direction of the field. An element's sites are numbered in the structure's order.", "The structure's stability wasn't tested in HSE06.", "The values leave out spin–orbit coupling.", "The remaining notes are on the crystal's structure and ground state.", "In our tests on oxides, the gap in r²SCAN with a U missed measured ones by 0.5 eV on average, and was about as often too wide as too narrow.", "r²SCAN+U can choose the wrong magnetic order, or give one to a crystal that really has none."], "caution": "Some of these results are doubtful; see the notes after them.", "values": {"electronic_permittivity": 5.2, "refractive_index": 2.28, "principal_refractive_indices": [2.263, 2.265, 2.31], "birefringence": 0.047, "reflectance_below_the_gap": 0.152, "electronic_polarisability_Å3_per_formula_unit": 18.5, "electronic_permittivity_tensor": [[5.13, 0, 0.02], [0, 5.12, 0], [0.02, 0, 5.34]], "born_charges_e": [{"site": "Sr", "mean": 2.5, "tensor": [[2.55, -0.14, 0.04], [-0.18, 2.48, 0.02], [-0.04, -0.02, 2.48]]}, {"site": "Bi", "mean": 5.21, "tensor": [[5.25, -0.32, 0.56], [0.32, 5.27, 0.03], [-0.44, 0.08, 5.11]]}, {"site": "Fe", "mean": 4.69, "tensor": [[4.68, -0.35, -0.56], [0.34, 4.7, -0.02], [0.49, -0.1, 4.68]]}, {"site": "O1", "mean": -2.46, "tensor": [[-1.94, 0.01, -0.09], [-0.1, -1.78, 0.02], [-0.05, 0.01, -3.66]]}, {"site": "O2", "mean": -2.49, "tensor": [[-2.83, 0.92, 0.01], [0.94, -2.79, 0.04], [0.04, 0.02, -1.86]]}, {"site": "O3", "mean": -2.5, "tensor": [[-2.74, -0.89, 0.03], [-0.95, -2.89, 0.08], [0.03, 0.09, -1.87]]}]}, "structure": {"cell": {"a": 5.726, "b": 5.735, "c": 9.886, "beta": 125.24}, "sites": [["Sr", "4e", 0.2567, 0.0287, 0.7507], ["Bi", "2a", 0, 0, 0], ["Fe", "2d", 0.5, 0, 0.5], ["O", "4e", 0.1898, 0.013, 0.2559], ["O", "4e", 0.2571, 0.7122, 0.0349], ["O", "4e", 0.3237, 0.2223, 0.0354]], "relaxed_in": "r²SCAN+U (U = 2.5 eV on Fe)", "starting_structure": "a calculated one from the Alexandria database"}, "ground_state": {"method": "r²SCAN+U", "program": "dft", "energy_above_hull_meV_per_atom": 0, "magnetic_order": "antiferromagnetic"}, "notes_on_the_results": {"notes": ["Where the gap without exact exchange is narrow or closed, as it is here, HSE06's electronic permittivity can be far off. In our test on PbS, as HSE06 relaxed it, it was 24% too low."]}, "run_times": {"this_property": ["HSE06 single point (20 atoms, 36 k-points, spin-polarised): 48 s on 16 vCPUs (AMD EPYC).", "HSE06 DFPT permittivity and Born charges with their ground state (20 atoms, 36 k-points, further k-points of its own for the field's response, spin-polarised): 13 min on 32 vCPUs (AMD EPYC).", "Together these used 7.1 vCPU-hours."]}}